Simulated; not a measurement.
{"formula": "MgZnSeS", "space_group": "R3m", "property": "a calculation that gave no result", "of": {"calculation": "a switching path"}, "method": {"name": "a switching path, for the crystal as relaxed in r²SCAN", "program": "The DFT code for the ground state"}, "notes": ["The remaining notes are on the crystal's structure and ground state.", "The gap in r²SCAN is typically 20 to 30% too narrow, by our tests."], "structure": {"cell": {"a": 4.011, "c": 19.619}, "sites": [["Mg", "3a", 0, 0, 0], ["Zn", "3a", 0, 0, 0.4923], ["Se", "3a", 0, 0, 0.8683], ["S", "3a", 0, 0, 0.3731]], "relaxed_in": "r²SCAN", "starting_structure": "a calculated one from the Alexandria database"}, "ground_state": {"method": "r²SCAN", "program": "dft", "energy_above_hull_meV_per_atom": 26, "magnetic_order": "none"}, "notes_on_the_results": {"notes": ["The polarisation would be the change from a reference, a non-polar structure halfway to the reversed crystal, and each one that DFT was given couldn't be relaxed, or changed too far as it relaxed. The search found only far references, which take a large shear, or a shift of over 1.2 Å for some atom or 0.56 Å as a root mean square. A real crystal may well not switch by so long a route."]}, "run_times": {"this_calculation": ["r²SCAN relaxation, 2 runs (4 atoms): 13 s (108 k-points, 11 steps) and 17 s (500 k-points, 5 steps) on 4 vCPUs (AMD EPYC).", "r²SCAN relaxation (4 atoms, 2,916 k-points, 5 steps): 34 s on 16 vCPUs (Intel Xeon).", "Together these used 11 vCPU-minutes."]}}